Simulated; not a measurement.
{"formula": "GaAs", "crystal": "GaAs", "space_group": "F-43m", "property": "how much a point defect lowers the lattice thermal conductivity", "of": {"defect": "Er on Ga's site", "site": "4a (0, 0, 0)", "charge": 0, "unpaired_electrons": 0, "guest's_distance_from_that_site_in_r²SCAN_Å": 0.0, "masses_amu": {"Er": 167.3, "Ga": 69.7}, "1e20_per_cm3_as_percent_of_the_atoms": 0.23}, "series": ["Defects on Ga's site in GaAs, at a charge of 0, as scatterers of heat", "Er on Ga's site in GaAs, at each charge, as a scatterer of heat", "Er on Ga's site in different crystals, at a charge of 0, as a scatterer of heat"], "method": {"programs": "VASP 6.6.1 for the forces, phono3py 4.13 for three-phonon scattering and the Boltzmann equation, FourPhonon 1.3 for four-phonon scattering, and our own scripts for the sum over the three lowest branches, isotope scattering (by Tamura's formula), relaxations, force constants and T-matrix", "steps": ["The defect's spin and starting structure were taken from a separate search of ours in VASP, among several structures. By that search's energies in r²SCAN, set against HSE06's band edges, this is its stable charge for Fermi levels from 0 to 1.36 eV above the valence-band top, in a gap of 1.36 eV.", "It was relaxed in r²SCAN in supercells of 64 and 216 sites, and from r²SCAN's structure in HSE06 and in PBEsol in 64, each at that method's own lattice constants. Since one k-point can distort a defect in the small supercell, r²SCAN relaxed it there with 4 symmetric ones, and the force that one alone then leaves was taken out of the other two methods' relaxations. Its distances and stretching constants are given for the large supercell in r²SCAN, and for the small one in the other two.", "In each of those, force constants were calculated for the guest and its first neighbours, and for any far-moved or spin-bearing atoms and their neighbours, by moves of ±0.02 Å, with symmetry used for equivalent atoms. In r²SCAN's small supercell that was done for the nearest 17 atoms, out to about the second neighbours, and every method takes the outer ones' part from there. HSE06 and PBEsol take the change from the small supercell to the large one from r²SCAN. Further out, to about 11 Å, the change in the force constants comes from the defect's strain and the pure crystal's third-order constants.", "Each phonon's rate of scattering is the T-matrix's, which holds to all orders for one defect in an endless crystal (after Mingo and others, 2010). It's averaged over the defect's orientations, multiplied by the concentration, and added to the phonon's other rates. A rate that is given for a frequency is a weighted mean over the phonons within about 12% of it, each scaled to it as the fourth power (or within about 20% and as the square, for the pure crystal's). So near a sharp resonance it can be far from the rate at that very frequency. Mass and bonds interfere, so their separate parts don't add up to the whole. A resonance here is a frequency at which one scattering channel's phase shift rises through an odd multiple of π/2, where that channel scatters as strongly as it can. It may be sharp or very broad, and is counted only if the shift goes on by at least 0.1π before it falls back. The shifts are found with the crystal's spectrum smoothed over about 0.2% of its highest frequency, so a resonance that needs a sharper feature of that spectrum, such as a flat band's edge, isn't counted. In 200 tests on coarser grids of frequencies and wavevectors, 96% gave the same result within 3%. In the others the lowest resonance moved by up to 60%, or was found on only one grid.", "The pure crystal was relaxed in each method, at 0 K and with no thermal expansion. HSE06's was relaxed in r²SCAN with the hybrid's change in the forces and stress added, as found in a supercell of 64 atoms.", "Its harmonic force constants come from moving each atom by ±0.02 Å, in r²SCAN in a supercell of 216 atoms. HSE06's and PBEsol's are those, plus the method's own difference from r²SCAN in 64 atoms. Each supercell has one k-point, away from Γ, and a cutoff of 420 eV. The host's Ga has its d shell in the PAW core. The dipoles' long-range part has VASP's Born charges in PBEsol, and the electronic permittivity in r²SCAN from our DFT code. It's multiplied by 1.01 in HSE06 and 0.88 in PBEsol, as fitted to their distant force constants.", "Its third- and fourth-order constants were fitted to the forces in small, randomly shaken supercells, in r²SCAN and in PBEsol. HSE06 has no fit of its own. It takes r²SCAN's, with the third order multiplied by 1.03, the ratio of the two methods' cubic forces in one shaken supercell.", "The conductivity is the lattice's alone, with three-phonon, four-phonon and natural isotope scattering, and is a mean over directions unless one is named. Relaxation times were summed over a mesh of 29,791 wavevectors, except in the three lowest branches, which our own script summed over 6,000 distinct ones that crowd towards Γ. There the three- and four-phonon rates are interpolated, with the three-phonon ones near Γ calculated on meshes two and four times as fine. For longer waves than were calculated, both are taken to fall as the square of the frequency. What the full solution of the Boltzmann equation adds to the relaxation times' result was taken from a mesh of 9,261 wavevectors, and the tunnelling between branches was added."], "known_error": "This method missed our pass mark against measurements at 300 K. For 11 impurities that give few free carriers, r²SCAN's added thermal resistivity is typically off by a factor of 1.6, either way, where the mark was 1.5. The worst three are off by 2.5 to 3, and the conductivity itself typically by 22%. Of 21 pairs of their samples that differ clearly, 15 are in the right order. A twelfth impurity gave no result. The change in the force constants is cut off beyond the nearest atoms, in every method alike. Against r²SCAN's own forces for a frozen sound wave, on ten dopants, that put the bonds' part of the scattering off by about 10% in the middle of the acoustic band, and by a typical factor of 1.5 (2.7 at worst) at the lowest frequencies tested, either way. Against published calculations of 12 defects, r²SCAN's added resistivity is within 40% for nine. For three shallow dopants it's about two to four times smaller than theirs, which we haven't explained."}, "results": {"r²SCAN": {"mean_conductivity_at_300_K_W_per_m_K": {"pure": 43.2, "1e17 per cm³": 43.0, "1e18 per cm³": 41.4, "1e19 per cm³": 34.7, "1e20 per cm³": 21.0, "1e21 per cm³": 9.05}, "defects_per_cm3_that_lower_it_by": {"a tenth": 3.3e+18, "half": 9.1e+19}, "with_1e20_defects_per_cm3": {"fall_at_300_K_percent": 51, "added_thermal_resistivity_at_300_K_m_K_per_kW": 25, "conductivity_at_300_K_with_part_of_the_scattering_W_per_m_K": {"the change of mass alone": 29.2, "the change of the bonds alone": 23.6}, "other_conductivities_W_per_m_K": {"at 200 K": {"pure": 70.5, "with_defects": 28.7}, "at 400 K": {"pure": 30.7, "with_defects": 16.6}, "at 600 K": {"pure": 19.0, "with_defects": 11.8}, "with boundaries that limit free paths to 20 nm, at 300 K": {"pure": 7.19, "with_defects": 5.39}, "with boundaries that limit free paths to 100 nm, at 300 K": {"pure": 16.6, "with_defects": 9.72}, "with boundaries that limit free paths to 1000 nm, at 300 K": {"pure": 31.2, "with_defects": 14.5}}, "below_which_half_of_the_heat_is_carried_by_relaxation_times_at_300_K": {"frequency_THz": {"pure": 1.8}, "free_path_nm": {"pure": 190}}, "mean_scattering_rates_of_phonons_at_300_K_per_ns": {"0.5 THz": {"by_the_defects": 0.16, "by_their_mass_alone": 0.023, "by_their_bonds_alone": 0.12, "in_the_pure_crystal": 2.2}, "1 THz": {"by_the_defects": 6.3, "by_their_mass_alone": 0.59, "by_their_bonds_alone": 3.1, "in_the_pure_crystal": 4.8}, "1.5 THz": {"by_the_defects": 190, "by_their_mass_alone": 9.5, "by_their_bonds_alone": 71, "in_the_pure_crystal": 9.0}, "2 THz": {"by_the_defects": 96, "by_their_mass_alone": 54, "by_their_bonds_alone": 110, "in_the_pure_crystal": 30}, "3 THz": {"by_the_defects": 52, "by_their_mass_alone": 20, "by_their_bonds_alone": 43, "in_the_pure_crystal": 49}, "4 THz": {"by_the_defects": 6.5, "by_their_mass_alone": 6.4, "by_their_bonds_alone": 3.7, "in_the_pure_crystal": 85}}}, "lowest_resonance": {"frequency_THz": 1.4}, "the_guest's_neighbours": [{"to": "4 As", "distance_Å": 2.69, "stretching_constant_eV_per_Å2": 7.5}], "Ga's_neighbours_in_the_pure_crystal": [{"to": "4 As", "distance_Å": 2.46, "stretching_constant_eV_per_Å2": 5.9}], "principal_stiffnesses_against_moving_that_atom_alone_eV_per_Å2": {"Er": [10.9, 10.9, 10.9], "Ga in the pure crystal": [9.6, 9.6, 9.6]}}, "HSE06": {"mean_conductivity_at_300_K_W_per_m_K": {"pure": 46.9, "1e17 per cm³": 46.7, "1e18 per cm³": 44.9, "1e19 per cm³": 37.2, "1e20 per cm³": 22.3, "1e21 per cm³": 9.45}, "defects_per_cm3_that_lower_it_by": {"a tenth": 3e+18, "half": 8.4e+19}, "with_1e20_defects_per_cm3": {"fall_at_300_K_percent": 53, "added_thermal_resistivity_at_300_K_m_K_per_kW": 24, "conductivity_at_300_K_with_part_of_the_scattering_W_per_m_K": {"the change of mass alone": 31.2, "the change of the bonds alone": 25.1}, "other_conductivities_W_per_m_K": {"at 200 K": {"pure": 76.5, "with_defects": 30.4}, "at 400 K": {"pure": 33.4, "with_defects": 17.7}, "at 600 K": {"pure": 20.8, "with_defects": 12.6}, "with boundaries that limit free paths to 20 nm, at 300 K": {"pure": 7.42, "with_defects": 5.54}, "with boundaries that limit free paths to 100 nm, at 300 K": {"pure": 17.3, "with_defects": 10.1}, "with boundaries that limit free paths to 1000 nm, at 300 K": {"pure": 33.3, "with_defects": 15.2}}, "below_which_half_of_the_heat_is_carried_by_relaxation_times_at_300_K": {"frequency_THz": {"pure": 1.8}, "free_path_nm": {"pure": 220}}, "mean_scattering_rates_of_phonons_at_300_K_per_ns": {"0.5 THz": {"by_the_defects": 0.15, "by_their_mass_alone": 0.022, "by_their_bonds_alone": 0.12, "in_the_pure_crystal": 1.9}, "1 THz": {"by_the_defects": 5.8, "by_their_mass_alone": 0.54, "by_their_bonds_alone": 2.9, "in_the_pure_crystal": 4.4}, "1.5 THz": {"by_the_defects": 200, "by_their_mass_alone": 8.1, "by_their_bonds_alone": 63, "in_the_pure_crystal": 7.9}, "2 THz": {"by_the_defects": 97, "by_their_mass_alone": 56, "by_their_bonds_alone": 120, "in_the_pure_crystal": 27}, "3 THz": {"by_the_defects": 54, "by_their_mass_alone": 21, "by_their_bonds_alone": 45, "in_the_pure_crystal": 50}, "4 THz": {"by_the_defects": 6.6, "by_their_mass_alone": 5.7, "by_their_bonds_alone": 3.6, "in_the_pure_crystal": 70}}}, "lowest_resonance": {"frequency_THz": 1.4}, "the_guest's_neighbours": [{"to": "4 As", "distance_Å": 2.68, "stretching_constant_eV_per_Å2": 7.7}], "Ga's_neighbours_in_the_pure_crystal": [{"to": "4 As", "distance_Å": 2.45, "stretching_constant_eV_per_Å2": 6.1}], "principal_stiffnesses_against_moving_that_atom_alone_eV_per_Å2": {"Er": [10.9, 10.9, 10.9], "Ga in the pure crystal": [10.0, 10.0, 10.0]}}, "PBEsol": {"mean_conductivity_at_300_K_W_per_m_K": {"pure": 36.9, "1e17 per cm³": 36.7, "1e18 per cm³": 35.4, "1e19 per cm³": 29.2, "1e20 per cm³": 17.9, "1e21 per cm³": 8.19}, "defects_per_cm3_that_lower_it_by": {"a tenth": 3e+18, "half": 9e+19}, "with_1e20_defects_per_cm3": {"fall_at_300_K_percent": 52, "added_thermal_resistivity_at_300_K_m_K_per_kW": 29, "conductivity_at_300_K_with_part_of_the_scattering_W_per_m_K": {"the change of mass alone": 25.4, "the change of the bonds alone": 19.7}, "other_conductivities_W_per_m_K": {"at 200 K": {"pure": 61.0, "with_defects": 25.0}, "at 400 K": {"pure": 26.2, "with_defects": 14.1}, "at 600 K": {"pure": 16.1, "with_defects": 9.91}, "with boundaries that limit free paths to 20 nm, at 300 K": {"pure": 6.14, "with_defects": 4.64}, "with boundaries that limit free paths to 100 nm, at 300 K": {"pure": 13.6, "with_defects": 8.11}, "with boundaries that limit free paths to 1000 nm, at 300 K": {"pure": 25.8, "with_defects": 12.0}}, "below_which_half_of_the_heat_is_carried_by_relaxation_times_at_300_K": {"frequency_THz": {"pure": 1.6}, "free_path_nm": {"pure": 250}}, "mean_scattering_rates_of_phonons_at_300_K_per_ns": {"0.5 THz": {"by_the_defects": 0.26, "by_their_mass_alone": 0.029, "by_their_bonds_alone": 0.21, "in_the_pure_crystal": 1.9}, "1 THz": {"by_the_defects": 21, "by_their_mass_alone": 0.83, "by_their_bonds_alone": 6.5, "in_the_pure_crystal": 5.0}, "1.5 THz": {"by_the_defects": 76, "by_their_mass_alone": 22, "by_their_bonds_alone": 170, "in_the_pure_crystal": 11}, "2 THz": {"by_the_defects": 87, "by_their_mass_alone": 37, "by_their_bonds_alone": 89, "in_the_pure_crystal": 44}, "3 THz": {"by_the_defects": 50, "by_their_mass_alone": 19, "by_their_bonds_alone": 44, "in_the_pure_crystal": 70}, "4 THz": {"by_the_defects": 8.8, "by_their_mass_alone": 9.6, "by_their_bonds_alone": 4.6, "in_the_pure_crystal": 130}}}, "lowest_resonance": {"frequency_THz": 1.2}, "the_guest's_neighbours": [{"to": "4 As", "distance_Å": 2.68, "stretching_constant_eV_per_Å2": 7.4}], "Ga's_neighbours_in_the_pure_crystal": [{"to": "4 As", "distance_Å": 2.46, "stretching_constant_eV_per_Å2": 5.9}], "principal_stiffnesses_against_moving_that_atom_alone_eV_per_Å2": {"Er": [10.3, 10.3, 10.3], "Ga in the pure crystal": [9.3, 9.3, 9.3]}}}, "agreement": "At 300 K, 1e20 of these defects per cm³ lower the mean conductivity by 51% in r²SCAN, 53% in HSE06 and 52% in PBEsol. So the methods roughly agree on the added resistivity, whose largest value is 1.22 times the smallest. Beside that of the Ga that it replaces, the guest's mean stiffness is 14% higher in r²SCAN, 9% higher in HSE06 and 10% higher in PBEsol. In every method the change of the bonds alone scatters more than that of mass. The lowest resonance is at 1.4 THz in r²SCAN, 1.4 THz in HSE06 and 1.2 THz in PBEsol.", "structure": {"host": {"cell_in_Å": {"r²SCAN": {"a": 5.672}, "HSE06": {"a": 5.667}, "PBEsol": {"a": 5.683}}, "sites_in_r²SCAN": [["Ga", "4a", 0.0, 0.0, 0.0], ["As", "4c", 0.25, 0.25, 0.25]], "starting_structure": "a measured one from the Crystallography Open Database"}, "the_guest's_place_in_r²SCAN_as_fractions_of_the_cell": [0.0, 0.0, 0.0], "nearby_atoms_in_r²SCAN_in_Å_from_the_guest_with_x_along_a_and_y_in_the_plane_of_a_and_b": [["Er", 0.0, 0.0, 0.0], ["As", 1.55, 1.55, 1.55], ["As", -1.55, -1.55, 1.55], ["As", -1.55, 1.55, -1.55], ["As", 1.55, -1.55, -1.55], ["Ga", 2.89, 2.89, 0.01], ["Ga", -2.89, -2.89, 0.01], ["Ga", -2.89, 0.01, -2.89], ["Ga", -0.01, 2.89, -2.89], ["Ga", 2.89, 0.01, 2.89], ["Ga", -0.01, -2.89, 2.89], ["Ga", 2.89, -2.89, -0.01], ["Ga", 0.01, -2.89, -2.89], ["Ga", 2.89, -0.01, -2.89], ["Ga", -2.89, 2.89, -0.01], ["Ga", -2.89, -0.01, 2.89], ["Ga", 0.01, 2.89, 2.89]]}, "notes": {"on all the methods": ["These values are for this defect alone, spread at random, with no clusters or precipitates. The higher concentrations may be far more than the crystal can dissolve.", "The 4f electrons of Er are held in the core, as many as Er³⁺ has.", "Spin–orbit coupling is left out.", "In r²SCAN, the added resistivity at 1e20 per cm³ changes by 1.1% without the finest mesh of wavevectors, by relaxation times, and by 2.3% if the second neighbours' own force constants come from the strain alone.", "In the small supercell, one k-point leaves a force of up to 0.13 eV/Å in r²SCAN on the structure that was relaxed with several. So the defect feels its periodic images strongly there, and the other methods' differences from r²SCAN are less sure.", "The pure crystal's own force constants and scattering rates were calculated once beforehand, in 113 core-hours, which the runs below leave out."], "on r²SCAN": ["Left free, it lost some of the symmetry of r²SCAN's structure in the small supercell, but gained under 1 meV by that. The single k-point lacks that symmetry too and is the likely cause, so it was relaxed again with the symmetry held, and that is the structure used."], "on PBEsol": ["Left free, it lost some of the symmetry of r²SCAN's structure in the small supercell, but gained under 1 meV by that. The single k-point lacks that symmetry too and is the likely cause, so it was relaxed again with the symmetry held, and that is the structure used."]}, "run_times": ["r²SCAN relaxation in VASP, 3 runs (64 to 216 atoms): 320 to 918 s each on 32 vCPUs (AMD EPYC, Intel Xeon).", "r²SCAN relaxation in VASP (64 atoms): 63 s on 16 vCPUs (AMD EPYC).", "r²SCAN force constants in VASP (64 atoms): 623 s on 16 vCPUs (AMD EPYC).", "the change in the force constants, and the supercell's stability, 4 runs: 2 to 3 s each on 4 vCPUs (AMD EPYC, Intel Xeon).", "r²SCAN force constants in VASP, 2 runs (216 atoms): 1,138 to 1,556 s each on 32 vCPUs (AMD EPYC, Intel Xeon).", "the T-matrix, and the Boltzmann equation in phono3py, 3 runs: 281 to 424 s each on 16 vCPUs (AMD EPYC, Intel Xeon).", "the scattering's phase shifts, for any resonances, 3 runs: 83 to 107 s each on 16 vCPUs (AMD EPYC).", "HSE06 relaxation in VASP (64 atoms): 408 s on 16 vCPUs (AMD EPYC).", "HSE06 force constants in VASP (64 atoms): 7,095 s on 16 vCPUs (AMD EPYC).", "PBEsol relaxation in VASP, 2 runs (64 atoms): 65 to 72 s each on 16 vCPUs (AMD EPYC, Intel Xeon).", "PBEsol force constants in VASP (64 atoms): 182 s on 16 vCPUs (Intel Xeon)."]}